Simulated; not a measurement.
{"property": "core-level binding energies and their shifts (XPS)", "surface": "bare Cu(111)", "species": "GaEt3 (triethylgallium), adsorbed whole. Its Ga is bonded to 3 Cu of the surface, in a hollow with an atom of the next layer beneath it.", "structure_from": "r²SCAN+rVV10 in our DFT code relaxed it, after a search with a learned potential. It's the lowest structure found in which the adsorbate stays whole, and its reactions, which may lead lower, weren't searched for. In that functional it lies at -1.29 eV from the clean slab and the free adsorbate.", "series": ["Core levels after adsorption of compounds of Ga on bare Cu(111), changing the ligands", "Core levels after adsorption of the compounds MEt3 on bare Cu(111), changing the central atom M", "Core levels after adsorption of GaEt3 on the close-packed faces of bare metals, changing the metal", "Core levels after adsorption of GaEt3 on the metals, nitrides and oxides that meet in selective deposition, changing the surface"], "slab": "The slab was cut from the bulk crystal, with 4 atomic layers. The lowest 2 are held at the bulk's places. Here its cell has 64 Cu, Ga, 6 C and 15 H in all, on 0.88 nm², which makes 1.14 of the added species per nm².", "definition": "A binding energy is the energy that takes one electron out of that atom's core shell, with the other electrons relaxed and the nuclei held, as in the main line of an X-ray photoelectron spectrum (XPS). It counts from the Fermi level. For a shift from a gas, the clean face's work function is added. A shift is this line less the other, so that a positive one is a higher binding energy. Its initial-state part is the change in the depth of the shell's Kohn–Sham level without a hole, and its final-state part is the rest, which is negative where the hole is better screened. Satellites, multiplets and vibrations are left out.", "method": "Plane-wave PAW DFT in VASP 6.6.1, in r²SCAN, RPBE and PBEsol, all on that one structure, with a cutoff of 450 eV, real-space projectors, Gaussian smearing of 0.15 eV, a shifted 4×4 mesh, and the Coulomb kernel cut off across the vacuum. The PAW files are Cu, Ga_d, C and H. Each energy is the difference of two self-consistent total energies, with and without the hole (ΔSCF). The hole is spherical and has no spin, and the rest of the core is frozen. The runs have no spin. The electron goes to the Fermi level. Our own classical correction, for a charge and its mirror image with the calculated dipole, takes out the repulsion of the hole's periodic images. Charges are Bader's, from critic2, and count the hole's own. They're only a rough guide to a shift, since a hole makes its atom's basin swell, and the border between two atoms of one element moves easily. So a species' gain of Bader electrons overstates what the hole draws from the slab, most of all where its atom is bonded to the surface. A bond here is a distance within about 0.4 Å of the sum of two covalent radii.", "scale": "The calculation gives only differences, so each functional is made to match one measured line of each element, which no shift depends on: Ga 2p3/2 at 1116.4 eV from the Fermi level in gallium (as given by the X-Ray Data Booklet); C 1s at 290.84 eV in CH4 gas (as given by Wang and Chong, 2025); Cu 2p3/2 at 932.7 eV from the Fermi level in copper (as given by the X-Ray Data Booklet).", "known_errors": "Our lab check was on faces of metals, clean and with atoms or small molecules. r²SCAN missed 19 measured shifts of the substrate's own top atoms by 0.07 eV on average, or 20% of their mean size (RPBE by 0.06 eV and PBEsol by 0.06 eV), and by 0.1 at most, and had the right sign in 15 of the 15 of 0.2 eV or more. It missed 34 binding energies by 0.20 eV on average, or 0.05% (RPBE by 0.26 eV and PBEsol by 0.27 eV), and by 0.7 at most. In a change of those from one species or surface to another it missed by 0.29 eV, or 23% of the changes' mean size. That met our own marks. It had no case like this one, with such a species on this sort of substrate, so these values' errors may be larger. The scale of Ga is set in a metallic crystal, and carries over to other materials less well. On such scales r²SCAN's binding energies of gases were off from measurements by -0.1 to +0.1 eV for Sn, -1.2 to -0.3 eV for Ti, -1.1 to -0.3 eV for Cr, +0.3 to +0.4 eV for Fe and +0.2 to +0.9 eV for Co (at most 0.3%), and no other element was tested. A distance between such a line and another element's has that error too, and shifts between like compounds should be surer. On the molecules by which we chose the PAW files, r²SCAN's shifts differed on average from those of all-electron PySCF, whose whole core relaxes, by 0.04 eV for Ga (2%; 4 molecules; 0.29 eV in the final-state part alone), 0.05 eV for C (1%; 10 molecules; 0.03 eV in the final-state part alone) and 0.09 eV for Cu (16%; 3 molecules; 0.10 eV in the final-state part alone). In tests on Al, Cu or Ru, a line moved by 0.02 eV on average and 0.07 at most with the holes twice as far apart, at the same coverage (6 holes, in PBEsol); by 0.01 eV on average and 0.02 at most with a finer k-mesh (6 holes, in PBEsol); by 0.04 eV on average and 0.14 at most with a cutoff of 600 eV and exact projectors (6 holes, in r²SCAN). At the top of a tall species the holes' distance moved one by 0.11 eV. No thicker slab of a metal was tested. No shift of a surface species from a free molecule was checked against measurements, and such a one also has the error of the face's vacuum level. The lines are for this coverage, and include the field of the species in the other cells. In three PBEsol tests outside metals, a quarter of the coverage moved a line by 0.14 to 0.37 eV, or 14 to 27% of the species' change to the vacuum level. A line also depends on its structure: bonds 0.02 Å shorter moved one molecule's Hf 4f by 0.22 eV.", "substrate": {"about": "Its own lines are of a hole in a supercell of 64 atoms of the bulk crystal, at the slab's calculated lattice. The scales' crystals have lattices of their own, so even a pure metal's line can differ a little from the one that sets its scale.", "binding_energy_eV": {"Cu 2p3/2": {"r²SCAN": 932.8, "RPBE": 932.81, "PBEsol": 932.81}}, "clean_face's_work_function_eV": {"r²SCAN": 4.85, "RPBE": 4.61, "PBEsol": 4.92}, "work_function_with_the_species_in_r²SCAN_eV": 4.37}, "lines": [{"line": "Ga 2p3/2", "atom": "Ga1", "which_is": "Ga in GaEt3, bonded to 3 C, and to 3 Cu of the surface", "atoms_like_it_with_itself": 1, "bond_lengths_ang": {"C": [2.02, 2.02, 2.03], "surface Cu": [2.66, 2.68, 2.69]}, "height_over_the_clean_face's_outermost_heavy_atom_ang": 2.3, "binding_energy_eV": {"r²SCAN": 1115.54, "RPBE": 1115.54, "PBEsol": 1115.49}, "shifts": [{"from": "free GaEt3's Ga bonded to 3 C", "eV": {"r²SCAN": -2.38, "RPBE": -2.46, "PBEsol": -2.25}, "initial-state_part_in_r²SCAN_eV": 0.39, "final-state_part_in_r²SCAN_eV": -2.77}], "in_r²SCAN": {"bader_charge_without_and_with_the_hole_e": [1.01, 1.05], "species'_gain_of_bader_electrons_with_the_hole": 0.79, "correction_for_the_hole's_images_already_included_eV": -0.02}}, {"line": "C 1s", "atom": "C2", "which_is": "C in GaEt3, bonded to 2 H, C and Ga", "atoms_like_it_with_itself": 3, "bond_lengths_ang": {"H": [1.1, 1.1], "C": [1.52], "Ga": [2.02]}, "height_over_the_clean_face's_outermost_heavy_atom_ang": 2.9, "binding_energy_eV": {"r²SCAN": 282.99, "RPBE": 283.05, "PBEsol": 283.08}, "shifts": [{"from": "free GaEt3's C bonded to 2 H, C and Ga", "eV": {"r²SCAN": -1.65, "RPBE": -1.79, "PBEsol": -1.61}, "initial-state_part_in_r²SCAN_eV": 0.68, "final-state_part_in_r²SCAN_eV": -2.33}], "in_r²SCAN": {"bader_charge_without_and_with_the_hole_e": [-0.38, -1.16], "species'_gain_of_bader_electrons_with_the_hole": 0.51, "range_of_the_like_atoms'_initial-state_shifts_from_this_one_eV": [-0.02, 0.06], "correction_for_the_hole's_images_already_included_eV": -0.05}}, {"line": "C 1s", "atom": "C3", "which_is": "C in GaEt3, bonded to 3 H and C", "atoms_like_it_with_itself": 3, "bond_lengths_ang": {"H": [1.09, 1.1, 1.1], "C": [1.52]}, "height_over_the_clean_face's_outermost_heavy_atom_ang": 3.1, "binding_energy_eV": {"r²SCAN": 283.96, "RPBE": 284.0, "PBEsol": 283.92}, "shifts": [{"from": "free GaEt3's C bonded to 3 H and C", "eV": {"r²SCAN": -1.51, "RPBE": -1.67, "PBEsol": -1.5}, "initial-state_part_in_r²SCAN_eV": 0.68, "final-state_part_in_r²SCAN_eV": -2.19}], "in_r²SCAN": {"bader_charge_without_and_with_the_hole_e": [0.03, -1.09], "species'_gain_of_bader_electrons_with_the_hole": 0.45, "correction_for_the_hole's_images_already_included_eV": -0.08}}, {"line": "Cu 2p3/2", "atom": "Cu4", "which_is": "surface Cu bonded to 9 Cu, and to Ga of the species", "atoms_like_it_with_itself": 3, "bond_lengths_ang": {"Cu": "2.52 to 2.53", "species Ga": [2.68]}, "height_over_the_clean_face's_outermost_heavy_atom_ang": 0.0, "binding_energy_eV": {"r²SCAN": 932.64, "RPBE": 932.64, "PBEsol": 932.63}, "shifts": [{"from": "the substrate's own line", "eV": {"r²SCAN": -0.16, "RPBE": -0.17, "PBEsol": -0.18}, "initial-state_part_in_r²SCAN_eV": -0.22, "final-state_part_in_r²SCAN_eV": 0.06}], "in_r²SCAN": {"bader_charge_without_and_with_the_hole_e": [-0.01, 0.49], "correction_for_the_hole's_images_already_included_eV": 0.0}}], "agreement_of_the_functionals": {"shifts_whose_sign_they_agree_on": 4, "shifts_whose_sign_they_disagree_on": 0, "their_mean_span": "0.14 eV, or 10% of the shifts' mean size"}, "clean_face's_top_atoms'_binding_energies_in_r²SCAN_eV": ["Cu bonded to 9 Cu, 0.0 Å deep: 932.48", "Cu bonded to 12 Cu, 2.0 Å deep: 932.77"], "structure": {"about": "In Å, with z along the outward normal. The atoms with lines are numbered, and the rest of the species and the slab's nearest atoms follow.", "cell_ang": [[10.07, 0.0, 0.0], [-5.035, 8.721, 0.0], [0.0, 0.0, 21.0]], "atoms": ["Ga1 0.00 0.00 0.00", "C2 1.89 -0.41 0.61", "C3 2.74 0.82 0.84", "Cu4 -1.28 -0.69 -2.25", "C -0.71 -2.78 0.85", "C -1.31 -1.39 0.64", "H -1.43 -3.50 1.25", "H -0.34 -3.21 -0.10", "H 0.15 -2.75 1.53", "H -1.63 -0.97 1.61", "H -2.24 -1.46 0.05", "H 2.30 1.50 1.58", "H 3.76 0.58 1.18", "H 2.87 1.42 -0.08", "H 2.42 -1.14 -0.01", "H 1.70 -0.93 1.56", "C -2.07 1.99 0.82", "C -0.58 1.87 0.55", "H -2.67 1.76 -0.08", "H -2.40 1.29 1.59", "H -2.36 3.00 1.13", "H -0.01 2.00 1.48", "H -0.23 2.69 -0.10", "Cu -2.56 1.50 -2.31", "Cu -0.01 -2.88 -2.31", "Cu -7.56 1.51 -2.31", "Cu -0.03 1.49 -2.23", "Cu -2.52 0.03 -4.33", "Cu -0.01 0.04 -4.31", "Cu 1.24 -0.68 -2.26", "Cu -3.80 -0.69 -2.32", "Cu -1.27 -2.14 -4.33", "Cu -2.55 -2.87 -2.33", "Cu 3.75 -5.03 -2.33", "Cu -6.30 -0.69 -2.33", "Cu -3.80 -5.04 -2.32", "Cu 2.50 -2.87 -2.32", "Cu -6.32 3.68 -2.32", "Cu -5.06 1.50 -2.32", "Cu 1.24 -5.04 -2.32", "Cu 3.77 -6.51 -4.32", "Cu -3.78 -2.14 -4.34", "Cu 1.25 -2.14 -4.33"]}, "run_times": ["the ground state of a slab in VASP, in PBEsol and then RPBE and then r²SCAN (86 atoms): 1,927 s on 16 vCPUs (Intel Xeon).", "a core hole of a slab in VASP, in PBEsol and then RPBE and then r²SCAN, 4 runs (86 atoms): 1,203 to 2,477 s each on 16 vCPUs (AMD EPYC, Intel Xeon)."]}